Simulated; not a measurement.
{"formula": "Zr3Sn", "space_group": "Cmcm", "property": "optical response and colour of a metal", "method": {"name": "r²SCAN", "program": "dft", "known_error": "In our tests on 21 metals, its reflectance near 633 nm missed the measured one by 4 percentage points in the median, but by 19 to 28 in copper, TiN and AuAl₂, and in an earlier test by 38 in VN."}, "notes": ["The spectrum is that of independent particles, without local fields or spin–orbit coupling. The free electrons' damping isn't calculated, but taken as 0.1 eV. The transitions between bands are smeared by 0.1 eV, and their lifetimes, which would smooth peaks and dips, are left out.", "A reflectance is a flat surface's at normal incidence, and the colour is that of its mirror reflection in daylight. They and ε are means over polarisations. The film is free-standing and has that mean ε, and the sunlight is AM1.5G. The sphere is far smaller than the wavelength, and a value for a range is a mean over photon energy.", "The lowest plasmon is taken as the first energy at which ε₁ rises through zero with an ε₂ under 2, or under 5 if that zero is sharp. The strongest peak of energy loss can lie far higher. Over 8 eV ε₁ often grazes zero, so the plasmon can be many eV wide, and another zero could have counted. Its energy hasn't been tested against measurement."], "values": {"unscreened_plasma_energy_of_free_electrons_eV": 2.85, "least_unscreened_plasma_energy_over_polarisations_eV": 2.56, "polarisation_of_plasmon_and_onset": "along a", "lowest_plasmon_eV": 16.34, "interband_onset_eV": null, "reflectance_percent": {"450 nm": 50, "550 nm": 53, "633 nm": 54, "650 nm": 54}, "permittivity_at_633_nm": {"ε1": 1.7, "ε2": 21}, "interband_ε2": {"0.5 eV": 71, "0.75 eV": 52, "1 eV": 39, "1.25 eV": 27, "1.5 eV": 23, "2 eV": 21, "3 eV": 14, "5 eV": 9.2}, "colour_CIELAB": {"L*": 78, "a*": 0, "b*": 3, "C*": 3}, "sunlight_absorbed_by_an_opaque_piece_percent": 44, "daylight_through_a_10_nm_film_percent": 23, "width_of_hyperbolic_range_eV": 0.0, "absorption_of_a_small_sphere_in_water_um2_per_um3": {"400 to 700 nm": 15, "700 to 1350 nm": 5.2}, "mean_interband_ε2_from_800_to_2500_nm": 40}, "structure": {"cell": {"a": 6.71, "b": 10.292, "c": 5.178}, "sites": [["Zr", "4c", 0, 0.1311, 0.25], ["Zr", "8g", 0.2269, 0.4032, 0.25], ["Sn", "4c", 0, 0.6693, 0.25]], "relaxed_in": "r²SCAN", "starting_structure": "a calculated one from the Open Quantum Materials Database"}, "ground_state": {"method": "r²SCAN", "program": "dft", "energy_above_hull_meV_per_atom": 25, "magnetic_order": "none"}, "notes_on_the_results": {"notes": ["The free electrons' plasma energy is 2.85 eV (3.1 along a, 2.9 along b and 2.6 along c). The plasmon is given for light polarised along a, where the crystal conducts best. That polarisation's ε₁ first rises through zero at 1.39 eV, but with an ε₂ of 25 that is too damped to count as a plasmon. The lowest zero that is sharp, or has little loss, is the plasmon at 16.34 eV.", "For light polarised along a, the ε₂ of the transitions between bands is already over 1 at 0.3 eV, the lowest energy that is looked at, so no onset is given. A clear window, in which it stays under 1 just above the plasmon, is looked for only where the plasmon lies under 5 eV.", "At 633 nm, by axis, ε is 0.62 + 22i along a, −0.99 + 21i along b and 5.5 + 21i along c. Depending on the polarisation, it reflects 55% along a, 56% along b and 51% along c, a contrast of 5 points.", "The absorption of a small sphere of it in water has no strong, clear peak between 0.5 and 5 eV, but rises to 55 μm² per μm³ by 5 eV. The sphere's plasmon needs ε₁ near −3.5 and a small ε₂.", "From 3.20 eV to 4.13 eV, ε₁ is negative for one polarisation and positive for another, and that is the widest of several such stretches. But to count as hyperbolic it has to be larger in size than ε₂ in both, and no such range is 0.05 eV wide. Within that stretch it comes nearest at 3.36 eV, where ε is −1.8 + 15i along a, 3.5 + 12i along b and 1.4 + 12i along c."]}, "run_times": {"this_property": ["r²SCAN single point with independent-particle optics (8 atoms, 360 k-points, 180-point k-mesh for the optics, 133 bands, k·p interpolation between the k-points): 1.8 min on 4 vCPUs (Intel Xeon)."]}}